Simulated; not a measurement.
{"formula": "MnSb2O6", "space_group": "P-31m", "property": "magnetic ground state among collinear orders", "method": {"name": "r²SCAN+U (U = 1.7 eV on Mn)", "program": "dft", "known_error": "On oxides and halides with a U in our tests, it told rightly whether a magnet has a net moment or is an antiferromagnet in 158 of 184, missed measured ordered moments by 0.3 μB on average, and gave an order to 10 of 11 that really have none."}, "notes": ["The moments are spins alone, and a site's is that within a sphere whose radius is about 0.4 of its atom's shortest bond.", "The values with spin–orbit coupling rest on a further run, with no atom moved and the spins started along c. All the others leave it out.", "A real form can lie above another if it is made at high pressure or temperature. DFT can also misrank two forms, as r²SCAN puts rutile above anatase, and hcp Co above bcc.", "In our tests on oxides of divalent Mn or Ni, the gap in r²SCAN with a U was mostly too narrow, by up to 1.8 eV."], "caution": "Some of these results are doubtful; see the notes after them.", "values": {"magnetic_order": "antiferromagnetic", "kind_of_order_is_decided_in_this_method": true, "net_moment_μB_per_formula_unit": 0.0, "site_moments_μB": {"Mn": [4.37, -4.37]}, "with_spin_orbit": {"sizes_of_spin_moments_μB": {"Mn": 4.36}}, "without_it_on_the_same_k_points": {"sizes_of_spin_moments_μB": {"Mn": 4.37}}, "list_of_orders": [{"order": "the ground state's order (spins opposed in all of the Mn–Mn pairs at 4.66 Å and none at 5.22 Å)", "energy_meV_per_magnetic_atom": -3.7}, {"order": "spins opposed in none of the Mn–Mn pairs at 4.66 Å and 2/3 at 5.22 Å", "energy_meV_per_magnetic_atom": -2.9}, {"order": "spins opposed in all of the Mn–Mn pairs at 4.66 Å and 2/3 at 5.22 Å", "energy_meV_per_magnetic_atom": -2.4}, {"order": "spins opposed in half of the Mn–Mn pairs at 4.66 Å and 2/3 at 5.22 Å", "energy_meV_per_magnetic_atom": -1.6}, {"order": "parallel spins", "energy_meV_per_magnetic_atom": 0}]}, "measured": ["The measured magnetic order is antiferromagnetic, by magnetic susceptibility and specific heat, on a powder, at low temperature (Nalbandyan et al., Inorganic Chemistry, 2015).", "A real order can be non-collinear, or repeat over a longer distance than any of the few arrangements that are calculated.", "Measured: saturation moment per atom 0.5444 μB (powder, in a saturating field, 2.4 K, pulsed-field magnetisation up to 25 T)."], "structure": {"cell": {"a": 5.219, "c": 4.66}, "sites": [["Mn", "1a", 0, 0, 0], ["Sb", "2d", "1/3", "2/3", 0.5], ["O", "6k", 0.3576, 0, 0.2698]], "relaxed_in": "r²SCAN+U (U = 1.7 eV on Mn)", "starting_structure": "a measured one from the Crystallography Open Database"}, "ground_state": {"method": "r²SCAN+U", "program": "dft", "energy_above_hull_meV_per_atom": 27}, "notes_on_the_results": {"notes": ["By their coarse meshes of k-points, the list's energies can be several meV off.", "The crystal lies 27 meV per atom above another structure of this formula, a measured one (COD 1530956) in space group P321.", "Spins are opposed in all of the Mn–Mn pairs at 4.66 Å and in none at 5.22 Å. The spins form alternating (001) layers, 4.7 Å apart.", "This is the lowest state found from five collinear starts. The list's distances and energies, per Mn, are from rougher runs with fewer k-points, on the structure relaxed from parallel spins. With the full k-points, and relaxed only where that promised a gain, this state lies 3.7 meV per Mn below parallel spins. In rougher runs, whose k-points may differ, another magnetic order has nearly the lowest one's energy, and a gap in r²SCAN+U that is about 0.3 eV narrower."]}}